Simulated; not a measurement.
{"formula": "Sc2NiZn3", "space_group": "R-3m", "property": "plasma frequency and Fermi velocity", "method": {"name": "r²SCAN", "program": "The DFT code and BoltzTraP2 26.3.1", "known_error": "In our tests on 28 metals, its plasma frequencies missed the measured ones by 13% in the median and were mostly too high, most of all in the magnets Fe and FeSn, at 1.7 and 2.6 times the measured."}, "notes": ["BoltzTraP2 interpolated the bands from 580 irreducible k-points. The sums over the Fermi surface are at 300 K, without spin–orbit coupling. The plasma frequency is Drude's, unscreened. All electrons are taken to have one mean free path λ, which isn't calculated. Correlations that make electrons heavier are left out."], "structure": {"cell": {"a": 5.09, "c": 12.558}, "sites": [["Sc", "6c", 0, 0, 0.3738], ["Ni", "3a", 0, 0, 0], ["Zn", "9d", 0.5, 0, 0.5]], "relaxed_in": "r²SCAN", "starting_structure": "a calculated one from the Alexandria database"}, "values": {"plasma_frequency_eV": 4.65, "rms_fermi_velocity_1e5_m_per_s": 4.63, "resistivity_times_mean_free_path_1e-16_ohm_m2": 10.9, "lowest_plasma_frequency_eV": 4.5, "highest_plasma_frequency_eV": 4.72, "resistivity_times_mean_free_path_along_best_axis_1e-16_ohm_m2": 10.6, "resistivity_times_mean_free_path_along_worst_axis_1e-16_ohm_m2": 11.5}, "ground_state": {"method": "r²SCAN", "program": "dft", "energy_above_hull_meV_per_atom": 37, "magnetic_order": "none"}, "notes_on_the_results": {"notes": ["The plasma frequency is 4.72 eV in the ab plane and 4.50 along c, with a root mean square of 4.65. On their own k-mesh, these sums have 0.60 states per eV and atom at the Fermi level.", "The resistivity times λ is 10.6 × 10⁻¹⁶ Ω m² in the ab plane and 11.5 along c, with a harmonic mean of 10.9."]}, "run_times": {"this_property": ["r²SCAN single point with band energies, 4 runs (6 atoms, 8×8×8 k-mesh): from 11 s (bands at 85 k-points) to 19 s (bands at 320 k-points) on 4 vCPUs (AMD EPYC), summing to 61 s.", "r²SCAN single point with band energies (6 atoms, 8×8×8 k-mesh, bands at 580 k-points): 9 s on 16 vCPUs (AMD EPYC).", "BoltzTraP2, band interpolation and Boltzmann transport, 3 runs (6 atoms, 6 bands): from 4 s (85 irreducible k-points) to 7 s (580 irreducible k-points) on 4 vCPUs (AMD EPYC), summing to 18 s.", "Together these used 7.7 vCPU-minutes."]}}